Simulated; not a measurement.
{"formula": "SrP6N12H4", "space_group": "Fmm2", "property": "effective masses", "method": {"name": "r²SCAN without spin–orbit coupling or phonons, as the bare bands' conductivity masses, averaged over each edge's carriers at 300 K", "program": "The DFT code and BoltzTraP2 26.3.1", "known_error": "We have no test on bands as narrow as its holes', whose masses depend strongly on the functional, and whose real carriers often hop as small polarons, while in our tests the electrons' masses of 12 semiconductors were 8% off HSE06's."}, "notes": ["A carrier's mass is the harmonic mean over directions.", "The distance to the next band is the least at one k-point, among the states within 0.1 eV of the edge.", "Coordinates of k are in the reciprocal axes of the conventional cell.", "The remaining notes are on the crystal's structure and ground state.", "The gap in r²SCAN is typically 20 to 30% too narrow, by our tests."], "values": {"electron_mass_mₑ": 0.89, "electron_masses_by_direction_mₑ": {"along c": 0.79, "along b": 0.82, "along a": 1.1}, "electron_density_of_states_mass_mₑ": 0.87, "effective_density_of_conduction_states_at_300_K_per_cm3": 2e+19, "conduction_bottom_at": "zone-boundary point k = (0, 1, 0)", "distance_to_the_next_conduction_band_eV": 0.19, "hole_mass_mₑ": 4.6, "hole_masses_by_direction_mₑ": {"along a": 3.5, "along b": 4.8, "along c": 6.7}, "hole_density_of_states_mass_mₑ": 6.7, "effective_density_of_valence_states_at_300_K_per_cm3": 4.3e+20, "valence_top_at": "near k = (1, 0, 0.13)", "distance_to_the_next_valence_band_eV": 0.01}, "structure": {"cell": {"a": 8.703, "b": 22.943, "c": 4.944}, "sites": [["Sr", "4a", 0, 0, 0.0012], ["P", "8c", 0, 0.2144, 0.4414], ["P", "16e", 0.1633, 0.0978, 0.4899], ["N", "8c", 0, 0.0721, 0.5793], ["N", "8c", 0, 0.2284, 0.1224], ["N", "16e", 0.1481, 0.1714, 0.5166], ["N", "16e", 0.1993, 0.078, 0.1839], ["H", "16e", 0.2474, 0.1914, 0.0045]], "relaxed_in": "r²SCAN", "starting_structure": "a calculated one from the Open Quantum Materials Database"}, "ground_state": {"method": "r²SCAN", "program": "dft", "energy_above_hull_meV_per_atom": 0, "magnetic_order": "none"}, "run_times": {"this_property": ["r²SCAN single point with band energies, 5 runs (23 atoms, 36 k-points): from 6 s (bands at 48 k-points) to 43 s (bands at 207 k-points) on 16 vCPUs, summing to 1.8 min.", "r²SCAN single point with band energies (23 atoms, 36 k-points, bands at 1 k-point): 13 s on 4 vCPUs (Intel Xeon).", "BoltzTraP2, band interpolation and Boltzmann transport (23 atoms, 6 bands, 491 irreducible k-points): 7 s on 4 vCPUs (AMD EPYC).", "Together these used 29 vCPU-minutes."]}}